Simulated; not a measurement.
{"formula": "LaAlO3", "space_group": "R-3c", "property": "a dopant's or impurity's charge states, levels and formation energy", "of": {"defect": "Pd on La's site"}, "series": ["Guests on La's site in LaAlO3 (R-3c)", "Pd on La's site in different crystals"], "results": {"r²SCAN": {"method": {"name": "r²SCAN supercell at one k-point, searched from several starting structures in PBEsol, corrected for its size, and set against HSE06's band edges, with the energies of the states that are stable or nearly so from a larger supercell of 200 atoms", "program": "VASP 6.6.1 for the supercells and the alignment of the band edges, and our DFT code for the host's permittivities, gap in HSE06 and competing phases, with our own scripts for the search, the relaxations and the size correction", "known_error": "As it's run here, against 33 measured levels of 4d and 5d metals on a site (21 in Si or Ge), this method was 0.18 eV off on average, or 14% of the gap (35% at worst), and mostly too high, where guessing mid-gap is 26% off. Any that it didn't find in the gap (5) count as at its edge. That passed our mark. The tests of the method as it's run here weren't blind: the calculation, and our rules for which values count, were refined after results on those cases had been seen, though nothing was fitted to them. Formation energies were checked only for 8 interstitial 3d metals in Si, and were 0.43 eV (16%) from measured ones on average, and mostly too low.", "formation_energies": "They are VASP's, all lowered by 0.13 eV, which is our DFT code's difference from it on single points at a charge of −2, each with its own elements. That is because VASP's PAW files here are lighter."}, "values": {"host_band_gap_in_HSE06_eV": 5.32, "stable_charges": [1, 0, -1, -2, -3], "transition_levels": [{"charges": "+1/0", "above_valence_band_eV": 1.02, "below_conduction_band_eV": 4.3}, {"charges": "0/-1", "above_valence_band_eV": 1.89, "below_conduction_band_eV": 3.43}, {"charges": "-1/-2", "above_valence_band_eV": 2.57, "below_conduction_band_eV": 2.75}, {"charges": "-2/-3", "above_valence_band_eV": 3.91, "below_conduction_band_eV": 1.41}], "formation_energy_with_fermi_level_at_valence_band_top_eV": {"+1": 1.65, "0": 2.67, "-1": 4.56, "-2": 7.13, "-3": 11.04}, "formation_energy_with_fermi_level_in_mid_gap_eV": 1.81, "growth_for_these_energies": {"favours_the_defect": "most", "chemical_potentials_from_elements_at_0_K_eV": {"Pd": -0.08, "La": -8.13}, "in_equilibrium_with": ["O₂ gas at 1000 K and 1 bar", "solid PdAlO₂ from Alexandria"]}, "unpaired_electrons": {"+1": 0, "0": 1, "-1": 2, "-2": 1, "-3": 0}, "capture_of_a_carrier": {"charge_before": -1, "captures": "electron", "zero_phonon_line_eV": 2.75, "relaxation_energy_eV": 1.26, "mean_phonon_energy_meV": 56, "huang_rhys_factor": null, "classical_barrier_to_nonradiative_capture_eV": 0.44, "emission_peak_if_radiative_eV": 1.49, "emission_width_at_300_K_eV": 0.7}}, "bader_charges": {"method": "Bader's partition of r²SCAN's density in our DFT code, on VASP's structures and spins, in units of e. They are usually much smaller than formal charges.", "by_the_cell's_charge": {"+1": {"guest": 1.35, "atom_that_it_replaces": 2.15, "nearest_neighbours": [{"element": "O", "count": 5, "mean_charge": -1.31, "in_the_perfect_crystal": -1.58}]}, "0": {"guest": 1.16, "atom_that_it_replaces": 2.15, "nearest_neighbours": [{"element": "O", "count": 5, "mean_charge": -1.4, "in_the_perfect_crystal": -1.58}]}, "−1": {"guest": 0.96, "atom_that_it_replaces": 2.15, "nearest_neighbours": [{"element": "O", "count": 5, "mean_charge": -1.5, "in_the_perfect_crystal": -1.58}]}, "−2": {"guest": 0.61, "atom_that_it_replaces": 2.15, "nearest_neighbours": [{"element": "O", "count": 7, "mean_charge": -1.57, "in_the_perfect_crystal": -1.58}]}, "−3": {"guest": 0.11, "atom_that_it_replaces": 2.15, "nearest_neighbours": [{"element": "Al", "count": 4, "mean_charge": 2.6, "in_the_perfect_crystal": 2.6}, {"element": "O", "count": 12, "mean_charge": -1.59, "in_the_perfect_crystal": -1.58}]}}}, "second_code": {"method": "Our DFT code repeated the stable states in r²SCAN as single points on VASP's structures and spins, with its own PAW files and its own energies of the elements. It then searched each for a lower electronic state, with the spin free and the atoms held. The structures, the band edges, any change in a larger supercell and any hydrogen-like estimate are taken from the first calculation, so those aren't checked.", "levels_above_valence_band": {"(+1/0)": {"VASP_eV": 1.02, "dft_eV": 1.03, "difference_as_percent_of_the_gap": 0.3}, "(0/−1)": {"VASP_eV": 1.89, "dft_eV": 1.88, "difference_as_percent_of_the_gap": -0.1}, "(−1/−2)": {"VASP_eV": 2.57, "dft_eV": 2.56, "difference_as_percent_of_the_gap": -0.3}, "(−2/−3)": {"VASP_eV": 3.91, "dft_eV": 3.9, "difference_as_percent_of_the_gap": -0.2}}, "formation_energy_from_the_elements_in_mid_gap": {"VASP_eV": 9.99, "dft_eV": 9.86, "difference_as_percent": -1.3}, "search_by_charge": {"+1": "It found no state more than 0.05 eV lower.", "0": "It found no state more than 0.05 eV lower.", "−1": "It found no state more than 0.05 eV lower.", "−2": "It found no state more than 0.05 eV lower.", "−3": "It found no state more than 0.05 eV lower."}}, "g0w0": {"method": "Our DFT code ran G₀W₀ from r²SCAN, without spin–orbit coupling, on the host's own cell, with a k-mesh of 3×3×3, and on the defect's closed shells, with the supercell's 80 sites and one k-point. A closed shell's quasiparticle gives the level with the atoms held, and our own code corrects that for the cell's size, taking its charge as a point. VASP's energy of the relaxation that follows is added where an electron leaves, and subtracted where one arrives. A level that takes several electrons at once is the mean of its steps. These levels weren't converged in the cell's size or checked against measurements, and a d or f level can depend strongly on the functional from which G₀W₀ starts.", "host's_gap_eV": 5.89, "levels": {"(+1/0)": {"r²SCAN's_level_as_percent_of_HSE06's_gap": 19, "G₀W₀'s_level_above_its_valence_band_eV": 0.87, "as_percent_of_its_gap": 15, "steps": [{"from_charge": 1, "to_charge": 0, "G₀W₀'s_level_with_the_atoms_held_eV": 1.78, "r²SCAN's_relaxation_energy_eV": 0.96, "change_in_a_larger_supercell_eV": 0.05}]}, "(−2/−3)": {"r²SCAN's_level_as_percent_of_HSE06's_gap": 74, "G₀W₀'s_level_above_its_valence_band_eV": 4.73, "as_percent_of_its_gap": 80, "steps": [{"from_charge": -3, "to_charge": -2, "G₀W₀'s_level_with_the_atoms_held_eV": 3.92, "change_in_a_larger_supercell_eV": -0.11}]}}}}, "HSE06": {"method": {"name": "HSE06 supercell at one k-point, with the atoms relaxed from where r²SCAN left them after a search in PBEsol, and corrected for its size, with r²SCAN's changes of energy in a larger supercell of 200 atoms", "program": "Our DFT code, after the semilocal runs in VASP 6.6.1, with our own scripts for the search, the relaxations and the size correction", "known_error": "As it's run here, against 33 measured levels of 4d and 5d metals on a site (21 in Si or Ge), this method was 0.12 eV off on average, or 10% of the gap (32% at worst), and mostly too high, where guessing mid-gap is 26% off. Any that it didn't find in the gap (6) count as at its edge. That passed our mark. The tests of the method as it's run here weren't blind: the calculation, and our rules for which values count, were refined after results on those cases had been seen, though nothing was fitted to them."}, "values": {"host_band_gap_eV": 5.48, "stable_charges": [1, 0, -1, -2, -3], "transition_levels": [{"charges": "+1/0", "above_valence_band_eV": 0.81, "below_conduction_band_eV": 4.67}, {"charges": "0/-1", "above_valence_band_eV": 1.79, "below_conduction_band_eV": 3.69}, {"charges": "-1/-2", "above_valence_band_eV": 2.38, "below_conduction_band_eV": 3.1}, {"charges": "-2/-3", "above_valence_band_eV": 4.03, "below_conduction_band_eV": 1.45}], "capture_of_a_carrier": {"charge_before": -1, "captures": "electron", "zero_phonon_line_eV": 3.1, "relaxation_energy_eV": 1.43, "mean_phonon_energy_meV": 60, "huang_rhys_factor": null, "classical_barrier_to_nonradiative_capture_eV": 0.49, "emission_peak_if_radiative_eV": 1.67, "emission_width_at_300_K_eV": 0.76}}}, "DD-RSH-CAM": {"method": {"name": "DD-RSH-CAM supercell at one k-point, with the atoms relaxed from where r²SCAN left them after a search in PBEsol, and corrected for its size, with r²SCAN's changes of energy in a larger supercell of 200 atoms", "program": "Our DFT code, after the semilocal runs in VASP 6.6.1, with our own scripts for the search, the relaxations and the size correction", "known_error": "As it's run here, against 31 measured levels of 4d and 5d metals on a site (21 in Si or Ge), this method was 0.17 eV off on average, or 13% of the gap (32% at worst), and mostly too high, where guessing mid-gap is 25% off. Any that it didn't find in the gap (6) count as at its edge. That passed our mark. It gave no value for 2 more. The tests of the method as it's run here weren't blind: the calculation, and our rules for which values count, were refined after results on those cases had been seen, though nothing was fitted to them."}, "values": {"host_band_gap_eV": 6.42, "stable_charges": [1, 0, -1, -2, -3], "transition_levels": [{"charges": "+1/0", "above_valence_band_eV": 1.34, "below_conduction_band_eV": 5.08}, {"charges": "0/-1", "above_valence_band_eV": 2.14, "below_conduction_band_eV": 4.28}, {"charges": "-1/-2", "above_valence_band_eV": 3.1, "below_conduction_band_eV": 3.32}, {"charges": "-2/-3", "above_valence_band_eV": 4.83, "below_conduction_band_eV": 1.58}], "capture_of_a_carrier": {"charge_before": -1, "captures": "electron", "zero_phonon_line_eV": 3.32, "relaxation_energy_eV": 1.54, "mean_phonon_energy_meV": 61, "huang_rhys_factor": null, "classical_barrier_to_nonradiative_capture_eV": 0.51, "emission_peak_if_radiative_eV": 1.78, "emission_width_at_300_K_eV": 0.79}}}}, "formation_energy_from_the_elements_in_mid_gap": {"about": "The guest comes from its element at 0 K, and any atom that it replaces returns to its own, so no compound limits their chemical potentials. The Fermi level is in the middle of HSE06's gap, and each method has its own lowest charge there. The elements have r²SCAN's structures and magnetic orders in each method, but for weak moments and moves worth under 0.05 eV, and any change that r²SCAN found in a larger supercell is added in each. Unless it's noted otherwise, the r²SCAN and rev-vdW-DF2 values are VASP's, shifted by our DFT code's difference from it on single points in r²SCAN. The HSE06 value comes from the same code and supercells as its levels, with no dispersion forces. The rev-vdW-DF2 value comes from single points in VASP on r²SCAN's structures and spins, at each charge within 0.5 eV of the lowest in r²SCAN. HSE06's and rev-vdW-DF2's formation energies haven't been checked against measurements. HSE06's value rests on elemental La and Pd, and a hybrid is poorly suited to a metal with partly filled d bands.", "r²SCAN": {"program": "VASP, shifted towards our DFT code", "charge": -2, "energy_eV": 9.86}, "HSE06": {"program": "our DFT code", "charge": -2, "energy_eV": 9.2, "by_charge_with_fermi_level_at_valence_band_top_eV": {"+1": 9.7, "0": 10.51, "−1": 12.3, "−2": 14.68, "−3": 18.7}}, "rev-vdW-DF2": {"program": "VASP, shifted towards our DFT code", "charge": -2, "energy_eV": 9.62}, "agreement": {"on_the_sign": "they agree", "spread_eV": 0.66, "spread_as_percent_of_the_mean_size": 7}}, "explaining_quantities": {"about": "These are for the first supercell, and the charges that came out stable, except those whose energy is only an estimate. Each functional relaxes from the last one's structure, and stops once it's predicted to gain under 8 meV more (16 in r²SCAN, after its first step), so distances may be a few hundredths of an Å off its own minimum, or still the last one's. One k-point can split bonds that should be equal, by as much as 6% for a soft centre in a narrow gap, and so a splitting of that size doesn't show a real distortion. A guest's move off its site may be false too. Orbitals are Kohn–Sham ones at the supercell's one k-point, which misses the band edges, and count from that functional's own valence-band top with no correction for the cell's charge, so they aren't transition levels. The nearest atoms needn't all be bonded.", "host_band_edges_on_r²SCAN's_structure_with_the_mean_potentials_aligned": {"r²SCAN": {"valence_band_top_eV": 0.0, "conduction_band_bottom_eV": 4.39}, "HSE06": {"valence_band_top_eV": -0.78, "conduction_band_bottom_eV": 4.54}}, "host_static_permittivity_in_r²SCAN_principal_values": [26.1, 26.1, 29.2], "r²SCAN": {"moments_and_shares": "within VASP's atomic spheres", "nearest_atoms_of_the_replaced_atom_Å": {"O": [2.52, 2.52, 2.52, 2.84, 2.85, 2.85]}, "by_charge": {"+1": {"nearest_atoms_Å": {"O": [1.92, 2.05, 2.05, 2.06, 2.06, 3.05, 3.06, 3.38], "Al": [2.72, 2.72], "La": [3.32, 3.32]}, "largest_move_of_a_host_atom_Å": 0.29, "the_cell's_moment_μB": 0, "highest_filled_orbital": {"eV": -0.13, "percent_on_the_guest": 0}, "lowest_empty_orbital": {"eV": 0.51, "percent_on_the_guest": 52}}, "0": {"nearest_atoms_Å": {"O": [2.07, 2.07, 2.09, 2.09, 2.15, 3.05, 3.05, 3.34], "Al": [2.72, 2.72], "La": [3.31, 3.31]}, "guest_off_its_site_Å": 0.85, "largest_move_of_a_host_atom_Å": 0.29, "the_cell's_moment_μB": 1, "moment_on_the_guest_μB": 0.6, "highest_filled_orbital": {"eV": 0.02, "percent_on_the_guest": 39}, "lowest_empty_orbital": {"eV": 1.37, "percent_on_the_guest": 63}}, "-1": {"nearest_atoms_Å": {"O": [2.17, 2.26, 2.27, 2.29, 2.31, 2.95, 2.95, 3.24, 3.26, 3.27], "Al": [2.77, 2.78]}, "guest_off_its_site_Å": 0.72, "largest_move_of_a_host_atom_Å": 0.22, "the_cell's_moment_μB": 2, "moment_on_the_guest_μB": 1.28, "highest_filled_orbital": {"eV": 0.56, "percent_on_the_guest": 43}, "lowest_empty_orbital": {"eV": 1.8, "percent_on_the_guest": 72}}, "-2": {"nearest_atoms_Å": {"O": [2.34, 2.34, 2.48, 2.69, 2.7, 2.83, 2.83, 2.87, 2.87, 3.1], "Al": [2.99, 2.99]}, "guest_off_its_site_Å": 0.37, "largest_move_of_a_host_atom_Å": 0.21, "the_cell's_moment_μB": 1, "moment_on_the_guest_μB": 0.83, "highest_filled_orbital": {"eV": 1.77, "percent_on_the_guest": 87}, "lowest_empty_orbital": {"eV": 2.71, "percent_on_the_guest": 83}}, "-3": {"nearest_atoms_Å": {"O": [2.73, 2.76, 2.77, 2.79, 2.81, 2.81, 2.84, 2.86, 2.91, 2.94]}, "guest_off_its_site_Å": 0.05, "largest_move_of_a_host_atom_Å": 0.17, "the_cell's_moment_μB": 0, "highest_filled_orbital": {"eV": 3.24, "percent_on_the_guest": 92}, "lowest_empty_orbital": {"eV": 4.88, "percent_on_the_guest": 1}}}}, "HSE06": {"moments_and_shares": "Hirshfeld's and Voronoi's, in our DFT code", "nearest_atoms_of_the_replaced_atom_Å": {"O": [2.49, 2.49, 2.5, 2.69, 2.69, 2.69, 2.69, 2.86, 2.88, 2.88]}, "by_charge": {"+1": {"nearest_atoms_Å": {"O": [1.87, 2.01, 2.01, 2.01, 2.02, 3.1, 3.1], "Al": [2.7, 2.7, 3.4], "La": [3.3, 3.31]}, "guest_off_its_site_Å": 0.98, "largest_move_of_a_host_atom_Å": 0.31, "the_cell's_moment_μB": 0, "highest_filled_orbital": {"eV": -0.12, "percent_on_the_guest": 0}, "lowest_empty_orbital": {"eV": 1.86, "percent_on_the_guest": 50}}, "0": {"nearest_atoms_Å": {"O": [2.04, 2.05, 2.05, 2.05, 2.11, 3.09, 3.09], "Al": [2.69, 2.69, 3.38], "La": [3.29, 3.3]}, "guest_off_its_site_Å": 0.9, "largest_move_of_a_host_atom_Å": 0.3, "the_cell's_moment_μB": 1, "moment_on_the_guest_μB": 0.62, "highest_filled_orbital": {"eV": 0.01, "percent_on_the_guest": 27}, "lowest_empty_orbital": {"eV": 2.79, "percent_on_the_guest": 59}}, "-1": {"nearest_atoms_Å": {"O": [2.16, 2.24, 2.25, 2.26, 2.27, 2.97, 2.97, 3.28, 3.28, 3.29], "Al": [2.76, 2.77]}, "guest_off_its_site_Å": 0.74, "largest_move_of_a_host_atom_Å": 0.22, "the_cell's_moment_μB": 2, "moment_on_the_guest_μB": 1.35, "highest_filled_orbital": {"eV": 0.56, "percent_on_the_guest": 32}, "lowest_empty_orbital": {"eV": 3.26, "percent_on_the_guest": 68}}, "-2": {"nearest_atoms_Å": {"O": [2.32, 2.32, 2.5, 2.69, 2.69, 2.85, 2.85, 2.89, 2.89, 3.1], "Al": [2.97, 2.97]}, "guest_off_its_site_Å": 0.38, "largest_move_of_a_host_atom_Å": 0.22, "the_cell's_moment_μB": 1, "moment_on_the_guest_μB": 0.83, "highest_filled_orbital": {"eV": 1.38, "percent_on_the_guest": 77}, "lowest_empty_orbital": {"eV": 4.45, "percent_on_the_guest": 79}}, "-3": {"nearest_atoms_Å": {"O": [2.67, 2.71, 2.78, 2.79, 2.8, 2.82, 2.83, 2.85, 2.9, 2.93, 2.96]}, "guest_off_its_site_Å": 0.04, "largest_move_of_a_host_atom_Å": 0.19, "the_cell's_moment_μB": 0, "highest_filled_orbital": {"eV": 3.24, "percent_on_the_guest": 87}, "lowest_empty_orbital": {"eV": 6.11, "percent_on_the_guest": 1}}}}, "DD-RSH-CAM": {"moments_and_shares": "Hirshfeld's and Voronoi's, in our DFT code", "nearest_atoms_of_the_replaced_atom_Å": {"O": [2.5, 2.51, 2.51, 2.69, 2.69, 2.69, 2.86, 2.86, 2.87]}, "by_charge": {"+1": {"nearest_atoms_Å": {"O": [1.85, 1.99, 1.99, 2.0, 2.0, 3.11, 3.11], "Al": [2.69, 2.69, 3.41], "La": [3.29, 3.3]}, "guest_off_its_site_Å": 1.0, "largest_move_of_a_host_atom_Å": 0.33, "the_cell's_moment_μB": 0, "highest_filled_orbital": {"eV": -0.13, "percent_on_the_guest": 0}, "lowest_empty_orbital": {"eV": 3.17, "percent_on_the_guest": 51}}, "0": {"nearest_atoms_Å": {"O": [2.03, 2.03, 2.04, 2.04, 2.09, 3.1, 3.1], "Al": [2.69, 2.69, 3.38], "La": [3.29, 3.29]}, "largest_move_of_a_host_atom_Å": 0.32, "the_cell's_moment_μB": 1, "moment_on_the_guest_μB": 0.67, "highest_filled_orbital": {"eV": -0.07, "percent_on_the_guest": 14}, "lowest_empty_orbital": {"eV": 4.29, "percent_on_the_guest": 61}}, "-1": {"nearest_atoms_Å": {"O": [2.15, 2.23, 2.25, 2.25, 2.26, 2.97, 2.98, 3.28, 3.29, 3.3], "Al": [2.76, 2.77]}, "guest_off_its_site_Å": 0.75, "largest_move_of_a_host_atom_Å": 0.22, "the_cell's_moment_μB": 2, "moment_on_the_guest_μB": 1.43, "highest_filled_orbital": {"eV": 0.33, "percent_on_the_guest": 22}, "lowest_empty_orbital": {"eV": 4.82, "percent_on_the_guest": 70}}, "-2": {"nearest_atoms_Å": {"O": [2.35, 2.35, 2.51, 2.69, 2.84, 2.84, 2.88, 2.88, 3.08], "Al": [2.99, 2.99]}, "guest_off_its_site_Å": 0.36, "largest_move_of_a_host_atom_Å": 0.21, "the_cell's_moment_μB": 1, "moment_on_the_guest_μB": 0.88, "highest_filled_orbital": {"eV": 1.26, "percent_on_the_guest": 75}, "lowest_empty_orbital": {"eV": 6.19, "percent_on_the_guest": 80}}, "-3": {"nearest_atoms_Å": {"O": [2.7, 2.71, 2.79, 2.8, 2.81, 2.81, 2.83, 2.84, 2.9, 2.92, 2.94]}, "guest_off_its_site_Å": 0.03, "largest_move_of_a_host_atom_Å": 0.2, "the_cell's_moment_μB": 0, "highest_filled_orbital": {"eV": 3.13, "percent_on_the_guest": 87}, "lowest_empty_orbital": {"eV": 7.15, "percent_on_the_guest": 1}}}}}, "structure": {"host": {"relaxed_in": "r²SCAN", "relaxed_by": "our DFT code", "cell": {"a": 5.369, "c": 13.111}, "sites": [["La", "6a", 0, 0, 0.25], ["Al", "6b", 0, 0, 0], ["O", "18e", 0.47, 0, 0.25]], "starting_structure": "a measured one from the Crystallography Open Database"}, "defect_in_r²SCAN": {"supercell_vectors_Å": [[-5.369, 3.1, 8.74], [-5.369, -3.1, -8.74], [0.0, -6.199, 8.74]], "the_16_nearest_atoms_from_the_guest_by_charge_Å": {"+1": [["O", 0.97, -1.66, -0.01], ["O", -1.57, -1.32, -0.12], ["O", -0.32, -0.59, 1.94], ["O", 1.93, 0.7, 0.11], ["O", 0.67, -0.02, -1.94], ["Al", 2.34, -0.76, -1.16], ["Al", -0.51, -2.4, 1.16], ["O", 0.84, 1.81, 2.3], ["O", -1.99, 0.18, -2.31], ["La", 2.3, -0.75, 2.27], ["La", -0.5, -2.36, -2.27], ["O", -1.9, 1.6, 2.29], ["O", -3.28, 0.79, 0.04], ["O", 0.96, 3.24, -0.05], ["Al", -0.45, 0.86, 3.24], ["Al", -0.52, 0.82, -3.25]], "0": [["O", -0.29, -0.64, 1.95], ["O", 0.7, -0.07, -1.95], ["O", -1.55, -1.39, -0.13], ["O", 1.99, 0.64, 0.13], ["O", 1.07, -1.86, 0.0], ["Al", -0.44, -2.44, 1.12], ["Al", 2.33, -0.84, -1.13], ["O", 0.88, 1.78, 2.32], ["O", -1.97, 0.13, -2.32], ["La", 2.3, -0.81, 2.24], ["La", -0.45, -2.4, -2.24], ["O", -3.26, 0.72, 0.06], ["O", 1.01, 3.19, -0.06], ["O", -1.88, 1.55, 2.31], ["O", -0.4, 2.4, -2.32], ["Al", -0.42, 0.79, 3.24]], "-1": [["O", 1.09, -1.87, 0.0], ["O", -0.28, -0.84, 2.08], ["O", 0.88, -0.18, -2.09], ["O", -1.59, -1.64, -0.1], ["O", 2.23, 0.56, 0.09], ["Al", -0.38, -2.51, 1.12], ["Al", 2.37, -0.92, -1.12], ["O", 0.96, 1.61, 2.28], ["O", -1.86, -0.01, -2.3], ["O", -3.19, 0.58, 0.07], ["O", 1.11, 3.07, -0.08], ["O", -1.81, 1.41, 2.33], ["O", -0.31, 2.29, -2.34], ["La", 2.32, -0.9, 2.2], ["La", -0.37, -2.46, -2.2], ["Al", -0.35, 0.65, 3.25]], "-2": [["O", 2.31, -0.38, 0.07], ["O", -1.48, 1.81, -0.07], ["O", 1.24, 2.15, 0.0], ["O", 1.17, 0.66, 2.34], ["O", -0.01, 1.34, -2.34], ["O", -1.62, 0.42, 2.29], ["O", 1.17, -1.19, -2.29], ["O", -0.05, -1.86, 2.18], ["O", -1.59, -0.97, -2.18], ["Al", 2.5, 1.22, 1.1], ["Al", -0.19, 2.77, -1.1], ["O", -1.55, -2.68, 0.0], ["O", -3.1, -0.39, 0.09], ["O", 1.21, -2.88, -0.09], ["Al", -2.84, 1.2, 1.08], ["Al", 2.46, -1.86, -1.08]], "-3": [["O", -1.35, -2.28, 0.03], ["O", 2.68, 0.04, 0.02], ["O", -1.35, 2.37, 0.01], ["O", -1.46, -0.65, -2.25], ["O", 1.35, -0.86, -2.26], ["O", 0.13, -1.57, 2.3], ["O", -1.45, 0.75, 2.29], ["O", 0.13, 1.67, -2.26], ["O", 1.35, 0.96, 2.3], ["O", 1.44, -2.47, 0.01], ["O", -2.91, 0.04, 0.02], ["O", 1.45, 2.56, 0.03], ["Al", -0.01, -3.02, 1.1], ["Al", 2.66, -1.48, -1.06], ["Al", 0.0, 0.05, -3.23], ["Al", -2.66, -1.49, -1.06]]}}}, "notes": {"on all the methods": ["Charges from +1 to −3 were calculated, in a supercell of 80 atoms whose images lie 10.7 Å apart. There, at one mean-value k-point, away from Γ, VASP relaxed 87 defect structures with PBEsol, and then, with r²SCAN, the best at each charge that the defect held. A relaxation stops, often at its first step in the second functional, once it is predicted to gain under 4 meV more in the first or 8 meV in the second (16 after its first step), and that gain is counted. One that runs out of steps may have up to 50 meV left. The size correction (after Kumagai and Oba) uses a static permittivity of 26 to 29 by axis. Of the structures in PBEsol, 52 began from random distortions, at charges of +1, 0, −1, −2 and −3. Where PBEsol left other forms near the best there, the lowest few were relaxed in r²SCAN too. Last, eight in PBEsol began from the best structure of a nearby charge. That stage found no clearly lower state that is counted. Since the first supercell's size can decide between close structures, six more of them, at charges of 0, −1 and −2, were relaxed in r²SCAN in a larger one too. No clearly lower state came of that.", "Only the nearest neighbours are listed, so longer bonds may be left out.", "Every value leaves out spin–orbit coupling, which in r²SCAN hardly changes the host's gap.", "The host was relaxed with its symmetry kept. On a coarser k-mesh that both codes took, VASP's gap with the supercell's PAW files differs from our DFT code's in HSE06 by +0.005 eV (+0.1%), and in DD-RSH-CAM by +0.012 eV (+0.2%).", "DD-RSH-CAM's share of exact exchange comes from the electronic permittivity in r²SCAN, and wasn't made self-consistent. Fitted to the screening in the random-phase approximation on r²SCAN's bands, its inverse range is 1.53 Å⁻¹.", "The search can still miss a lower structure. In 91 settled defects of a random sample, twelve further random starting structures at each charge that they held lowered the least energy at some Fermi level by over 0.1 eV in 11, in r²SCAN's first supercell. The median of those falls was 0.4 eV (17% of the gap), and the largest 1.9 eV. Counting unstable charges too, 27 of 424 states fell by over 0.1 eV. This record's values include no such further random structures.", "To scale any error here, 0.1 eV is 1.9% of this crystal's gap in HSE06. The tests and other runs of ours that the methods' notes cite mostly used earlier builds of the programs."], "on r²SCAN": ["Aligned by the mean electrostatic potential, HSE06's valence-band top lies 0.78 eV below r²SCAN's, and its conduction-band bottom 0.14 eV above r²SCAN's, whose gap is 4.39 eV with the supercell's settings. Unless it is said below, a deep level stays put while those edges move, so its depth changes by that edge's shift.", "With r²SCAN, VASP also relaxed the states that are stable or nearly so in a larger supercell, of 200 atoms whose images lie 14.2 Å apart, and corrected them likewise. That changed their energies by +0.07 eV at +1, +0.12 eV at 0, +0.06 eV at −1, +0.02 eV at −2 and −0.09 eV at −3. The results include those changes, while the structures and the relaxation that follows a capture are the first cell's. Any other charge takes the change of the nearest one that was repeated. Counting from the valence-band top, the first cell alone gave (+1/0) at 0.97 eV; (0/−1) at 1.95 eV; (−1/−2) at 2.61 eV; (−2/−3) at 4.02 eV. A still larger cell might move (−2/−3) by up to as much again, either way.", "At a charge of −1, with two unpaired electrons and 66% of the atoms' spin on one Pd, it has 5 O at 2.17 to 2.31 Å, where La had 12 O at 2.52 to 2.85 Å (of which 7 O are now 2.95 to 3.34 Å away), and lies 0.7 Å off the site. At a charge of −2, with one unpaired electron and 82% of the atoms' spin on one Pd, it has 9 O at 2.34 to 2.87 Å, where La had 12 O at 2.52 to 2.85 Å (of which 3 O are now 3.11 Å away), and lies 0.4 Å off the site. At a charge of 0, with one unpaired electron and 64% of the atoms' spin on one Pd, it has 5 O at 2.07 to 2.15 Å, where La had 12 O at 2.52 to 2.85 Å (of which 7 O are now 3.05 to 3.54 Å away), and lies 0.9 Å off the site. At a charge of +1, it has 5 O at 1.92 to 2.06 Å, where La had 12 O at 2.52 to 2.85 Å (of which 7 O are now 3.05 to 3.64 Å away), and lies 0.9 Å off the site.", "At a charge of −1 the defect can capture an electron from the conduction-band bottom, which frees 2.75 eV. The atoms then move, by 6.8 amu^½ Å in mass-weighted distance, and give 1.26 eV to phonons, so the emission peaks at 1.49 eV. Of that relaxation, 0.40 eV is the correction for the cell's size, mostly for the ions' polarisation beyond it. The motion and its forces are only those within the cell. By the forces that set off that motion, the phonons' mean energy is 56 meV. That makes the band 0.62 eV wide at half its height in the cold, and 0.70 eV at 300 K. The two states' parabolas cross 0.44 eV up, which is the classical barrier to capture without light. Any error in HSE06's gap passes into these energies. Stiff modes rule the phonons' mean energy, and far softer ones the atoms' motion, so that Huang–Rhys factor can't be trusted. This isn't the light of a transition within Pd's own d or f shells, which wasn't calculated. In our tests of an earlier version of this method in GaN, emission peaks were 0.15 to 0.9 eV too low, or 4 to 26% of its gap.", "Where Pd has a partly filled d or f shell, its levels are less sure, since r²SCAN misplaces such a shell. Much of the conduction-band bottom lies on La, whose 4f levels r²SCAN misplaces, so the defect's levels are less sure than usual.", "O₂ is taken as no richer than at 1000 K and 1 bar, and all else is at 0 K. With the Fermi level less than 1.75 eV below the conduction-band bottom its energy is below zero, so it would form until it had pushed the Fermi level back.", "HSE06 often makes so wide a gap too narrow, by a few tenths of an eV or, in the widest, by over 2 eV, so levels may lie further from one edge or both than is given, and one just inside the true gap may be missed. The edges' error also passes into the formation energies of charged states, and of those with a shallow or localised carrier.", "The chemical potentials rest on energies at 0 K in r²SCAN, by our DFT code, of the elements, the host and any competing phases, each relaxed within its symmetry and searched for lower magnetic states in small cells. Those phases were picked from lists of known and predicted crystals by earlier calculations and learned potentials' estimates, so one may have been missed. Unmeasured cells that seem to be only the host with a little of the guest weren't counted.", "The formation energy depends only on the difference between the two chemical potentials, and other pairs may give the same.", "The potentials depend on a compound of which our lists have no measured structure. If it isn't really so stable, the defect would usually cost less."], "on HSE06": ["Our DFT code then relaxed the perfect cell and six of the defect's structures in HSE06, on the same lattice. The perfect cell's atoms moved by up to 0.03 Å, which gained 0.03 eV, and the defect's structures were given the same moves beforehand. The valence-band top and the gap of 5.48 eV are HSE06's by our DFT code for the crystal's own cell, whose atoms were relaxed likewise, but on a k-mesh and with its symmetry kept. That widened the gap by 0.16 eV.", "At each structure's end our DFT code searched for a lower electronic state, with the net spin free. The atoms were held in that search, so it can miss a state that is lower only once they have moved. For the states that count it found none more than 0.03 eV lower.", "With r²SCAN, VASP also relaxed the states that are stable or nearly so in a larger supercell, of 200 atoms whose images lie 14.2 Å apart, and corrected them likewise. That changed their energies by +0.07 eV at +1, +0.12 eV at 0, +0.06 eV at −1, +0.02 eV at −2 and −0.09 eV at −3. HSE06 wasn't run in that cell, and its energies at those charges are given the same changes. A still larger cell might move a level by up to as much again, either way. Any other charge takes the change of the nearest one that was repeated.", "As the Fermi level rises through the gap, the defect's charge goes from +1 to 0, then −1, then −2, then −3. (+1/0) lies 0.81 eV above the valence-band top and 4.67 eV below the conduction-band bottom. (0/−1) lies 1.79 eV above the valence-band top and 3.69 eV below the conduction-band bottom. (−1/−2) lies 2.38 eV above the valence-band top and 3.10 eV below the conduction-band bottom. (−2/−3) lies 4.03 eV above the valence-band top and 1.45 eV below the conduction-band bottom.", "Counting from the valence-band top, the study from r²SCAN's energies, in HSE06's gap of 5.32 eV on r²SCAN's structure, has (+1/0) at 1.02 eV; (0/−1) at 1.89 eV; (−1/−2) at 2.57 eV; (−2/−3) at 3.91 eV.", "At a charge of −1, with two unpaired electrons and 67% of the atoms' spin on one Pd, it has 5 O at 2.16 to 2.27 Å, where La had 12 O at 2.49 to 2.87 Å (of which 7 O are now 2.97 to 3.34 Å away), and lies 0.7 Å off the site. At a charge of 0, with one unpaired electron and 63% of the atoms' spin on one Pd, it has 5 O at 2.04 to 2.11 Å, where La had 12 O at 2.49 to 2.87 Å (of which 7 O are now 3.09 to 3.59 Å away), and lies 0.9 Å off the site. At a charge of −2, with one unpaired electron and 83% of the atoms' spin on one Pd, it has 7 O at 2.32 to 2.85 Å, where La had 12 O at 2.49 to 2.87 Å (of which 5 O are now 2.89 to 3.15 Å away), and lies 0.4 Å off the site. At a charge of +1, it has 5 O at 1.87 to 2.02 Å, where La had 12 O at 2.49 to 2.87 Å (of which 7 O are now 3.10 to 3.68 Å away), and lies 1.0 Å off the site.", "The defect's own relaxation in HSE06 gained 0.11 eV at +1, 0.05 eV at 0, 0.03 eV at −1, 0.02 eV at −2 and 0.03 eV at −3.", "At a charge of −1 the defect can capture an electron from the conduction-band bottom, which frees 3.10 eV. The atoms then move, by 7.0 amu^½ Å in mass-weighted distance, and give 1.43 eV to phonons, so the emission peaks at 1.67 eV. Of that relaxation, 0.39 eV is the correction for the cell's size, mostly for the ions' polarisation beyond it. The motion and its forces are only those within the cell. By the forces that set off that motion, the phonons' mean energy is 60 meV. That makes the band 0.69 eV wide at half its height in the cold, and 0.76 eV at 300 K. The two states' parabolas cross 0.49 eV up, which is the classical barrier to capture without light. Any error in HSE06's gap passes into these energies. Stiff modes rule the phonons' mean energy, and far softer ones the atoms' motion, so that Huang–Rhys factor can't be trusted. This isn't the light of a transition within Pd's own d or f shells, which wasn't calculated. This hybrid's light, as it's calculated here, wasn't checked against measurement.", "Where Pd has a partly filled d or f shell, its levels are less sure, since its starting structures and spins come from semilocal functionals, and a hybrid too can misplace such a shell. Much of the conduction-band bottom lies on La, whose 4f levels r²SCAN misplaces, so the defect's levels are less sure than usual.", "HSE06 often makes so wide a gap too narrow, by a few tenths of an eV or, in the widest, by over 2 eV, so levels may lie further from one edge or both than is given, and one just inside the true gap may be missed."], "on DD-RSH-CAM": ["Our DFT code then relaxed the perfect cell and six of the defect's structures in DD-RSH-CAM, on the same lattice. The perfect cell's atoms moved by up to 0.02 Å, which gained 0.02 eV, and the defect's structures were given the same moves beforehand. The valence-band top and the gap of 6.42 eV are DD-RSH-CAM's by our DFT code for the crystal's own cell, whose atoms were relaxed likewise, but on a k-mesh and with its symmetry kept. That widened the gap by 0.10 eV. DD-RSH-CAM's share of exact exchange falls from 100% at short range to 23% at long range, which is the inverse of the crystal's electronic permittivity, and is half way between at 0.3 Å.", "At each structure's end our DFT code searched for a lower electronic state, with the net spin free. The atoms were held in that search, so it can miss a state that is lower only once they have moved. For the states that count it found none more than 0.03 eV lower.", "With r²SCAN, VASP also relaxed the states that are stable or nearly so in a larger supercell, of 200 atoms whose images lie 14.2 Å apart, and corrected them likewise. That changed their energies by +0.07 eV at +1, +0.12 eV at 0, +0.06 eV at −1, +0.02 eV at −2 and −0.09 eV at −3. DD-RSH-CAM wasn't run in that cell, and its energies at those charges are given the same changes. A still larger cell might move a level by up to as much again, either way. Any other charge takes the change of the nearest one that was repeated.", "As the Fermi level rises through the gap, the defect's charge goes from +1 to 0, then −1, then −2, then −3. (+1/0) lies 1.34 eV above the valence-band top and 5.08 eV below the conduction-band bottom. (0/−1) lies 2.14 eV above the valence-band top and 4.28 eV below the conduction-band bottom. (−1/−2) lies 3.10 eV above the valence-band top and 3.32 eV below the conduction-band bottom. (−2/−3) lies 4.83 eV above the valence-band top and 1.58 eV below the conduction-band bottom.", "Counting from the valence-band top, the study from r²SCAN's energies, in HSE06's gap of 5.3 eV, has (+1/0) at 1.02 eV; (0/−1) at 1.89 eV; (−1/−2) at 2.57 eV; (−2/−3) at 3.91 eV. That puts (+1/0) 4.30 eV, (0/−1) 3.43 eV, (−1/−2) 2.75 eV and (−2/−3) 1.41 eV below HSE06's conduction-band bottom.", "At a charge of −1, with two unpaired electrons and 71% of the atoms' spin on one Pd, it has 5 O at 2.15 to 2.26 Å, where La had 12 O at 2.51 to 2.86 Å (of which 7 O are now 2.97 to 3.38 Å away), and lies 0.8 Å off the site. At a charge of 0, with one unpaired electron and 67% of the atoms' spin on one Pd, it has 5 O at 2.03 to 2.09 Å, where La had 12 O at 2.51 to 2.86 Å (of which 7 O are now 3.10 to 3.62 Å away), and lies 0.9 Å off the site. At a charge of −2, with one unpaired electron and 88% of the atoms' spin on one Pd, it has 8 O at 2.35 to 2.88 Å, where La had 12 O at 2.51 to 2.86 Å (of which 4 O are now 2.88 to 3.12 Å away), and lies 0.4 Å off the site. At a charge of +1, it has 5 O at 1.85 to 2.00 Å, where La had 12 O at 2.51 to 2.86 Å (of which 7 O are now 3.11 to 3.73 Å away), and lies 1.0 Å off the site.", "The defect's own relaxation in DD-RSH-CAM gained 0.21 eV at +1, 0.10 eV at 0, 0.04 eV at −1, 0.02 eV at −2 and 0.03 eV at −3.", "At a charge of −1 the defect can capture an electron from the conduction-band bottom, which frees 3.32 eV. The atoms then move, by 7.2 amu^½ Å in mass-weighted distance, and give 1.54 eV to phonons, so the emission peaks at 1.78 eV. Of that relaxation, 0.41 eV is the correction for the cell's size, mostly for the ions' polarisation beyond it. The motion and its forces are only those within the cell. By the forces that set off that motion, the phonons' mean energy is 61 meV. That makes the band 0.72 eV wide at half its height in the cold, and 0.79 eV at 300 K. The two states' parabolas cross 0.51 eV up, which is the classical barrier to capture without light. Any error in DD-RSH-CAM's gap passes into these energies. Stiff modes rule the phonons' mean energy, and far softer ones the atoms' motion, so that Huang–Rhys factor can't be trusted. This isn't the light of a transition within Pd's own d or f shells, which wasn't calculated. This hybrid's light, as it's calculated here, wasn't checked against measurement.", "Where Pd has a partly filled d or f shell, its levels are less sure, since its starting structures and spins come from semilocal functionals, and a hybrid too can misplace such a shell. Much of the conduction-band bottom lies on La, whose 4f levels r²SCAN misplaces, so the defect's levels are less sure than usual.", "In our tests on oxides of Zn, Cd or main-group metals, DD-RSH-CAM's gap was usually wider than the measured one, in nine of them by 0.7 eV on average. So this gap may be too wide, and levels may lie nearer one edge or both than is given."]}, "run_times": ["HSE06 single point, with a search for lower states, in our DFT code, 2 runs (80 atoms): 240 to 470 s each on 8 vCPUs (AMD EPYC).", "HSE06 relaxation, with a search for lower states, in our DFT code, 8 runs (80 atoms): 300 to 1,971 s each on 8 vCPUs (AMD EPYC, Intel Xeon).", "HSE06 band edges of the host in our DFT code (10 atoms): 9 s on 16 vCPUs (AMD EPYC).", "HSE06 relaxation of the host's own cell in our DFT code (10 atoms): 35 s on 8 vCPUs (Intel Xeon).", "HSE06 band edges of the host in our DFT code (10 atoms): 36 s on 8 vCPUs (Intel Xeon).", "DD-RSH-CAM single point, with a search for lower states, in our DFT code, 2 runs (80 atoms): 349 to 841 s each on 8 vCPUs (AMD EPYC).", "DD-RSH-CAM relaxation, with a search for lower states, in our DFT code, 8 runs (80 atoms): 354 to 6,456 s each on 8 vCPUs (AMD EPYC, Intel Xeon).", "DD-RSH-CAM band edges of the host in our DFT code (10 atoms): 19 s on 16 vCPUs (AMD EPYC).", "DD-RSH-CAM relaxation of the host's own cell in our DFT code (10 atoms): 54 s on 8 vCPUs (Intel Xeon).", "DD-RSH-CAM band edges of the host in our DFT code (10 atoms): 38 s on 8 vCPUs (AMD EPYC).", "HSE06 single point of a reference in our DFT code, 2 runs (1 to 4 atoms): 21 to 67 s each on 8 vCPUs (AMD EPYC).", "r²SCAN single point, with a search for lower states, in our DFT code, 6 runs (80 atoms): 42 to 283 s each on 8 vCPUs (AMD EPYC, Intel Xeon).", "r²SCAN single point of a reference in our DFT code, 2 runs (1 to 4 atoms): 3 to 5 s each on 8 vCPUs (AMD EPYC).", "G₀W₀ of the host in our DFT code (10 atoms): 23 s on 16 vCPUs (Intel Xeon).", "G₀W₀ of a doped supercell in our DFT code, 2 runs (80 atoms): 82 to 188 s each on 16 vCPUs (AMD EPYC)."]}